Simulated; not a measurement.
{"formula": "Dy5Au2Bi", "space_group": "I4/mcm", "property": "Bader charges", "method": {"name": "r²SCAN, with Bader's analysis of the density", "program": "our DFT code", "known_error": "In our tests on ten compounds of lanthanides with 4f in the core, our DFT code's charge on the lanthanide was 0.03 to 0.08 e higher than VASP's, and no other element's differed by more."}, "notes": ["Sites are numbered by element in the order of the structure's list, and are given only where an element's atoms differ by 0.05 e or more.", "A Bader charge is not an oxidation state: in a salt it's usually smaller, and in an alloy it also counts how the atoms share the space.", "Our own script averages the atoms' charges, and gives any maximum of the density on a bond between two like atoms of a non-metal or metalloid to those atoms.", "Electrons between the atoms, as in an electride, count as an atom's unless the density has a maximum there.", "The values leave out spin–orbit coupling.", "The remaining notes are on the crystal's structure and ground state.", "Dy is calculated as trivalent, with its 4f electrons held in the core, so their moment and levels are left out. Its PAW file is pslibrary's, regenerated with an added f projector that was set by agreement with VASP.", "The ground state's values with spin–orbit coupling are our DFT code's without it, plus the changes that VASP finds in r²SCAN, since our DFT code can't add it with our PAW files that hold 4f electrons in the core."], "values": {"mean_charges_e": {"Dy": 1.32, "Au": -2.29, "Bi": -1.94}, "charges_of_unlike_sites_e": {"Dy1": 1.47, "Dy2": 1.29}, "mean_basin_volumes_Å3": {"Dy": 20.5, "Au": 33.7, "Bi": 42.7}, "electrons_outside_the_atoms_per_formula_unit": null}, "structure": {"cell": {"a": 8.094, "c": 13.047}, "sites": [["Dy", "4c", 0, 0, 0], ["Dy", "16l", 0.1541, 0.6541, 0.1399], ["Au", "8h", 0.3619, 0.8619, 0], ["Bi", "4a", 0, 0, 0.25]], "relaxed_in": "r²SCAN", "starting_structure": "a calculated one from the Materials Project"}, "ground_state": {"method": "r²SCAN", "program": "our DFT code", "energy_above_hull_meV_per_atom": 11, "magnetic_order_without_4f_moments": "none"}, "notes_on_the_results": {"notes": ["The density has maxima away from the nuclei, whose electrons belong to no atom.", "Some maxima of the density away from the nuclei are so faint that a small change of the density could remove them, so we give no value for the electrons outside the atoms. Summed over a formula unit's atoms, the charges equal the number of those electrons, so the mean charges share that doubt.", "The remaining notes are on the crystal's structure and ground state.", "In r²SCAN the crystal came out without moments, but a metal with much Dy can have a lower state with weak 5d moments, as the element has. Its formation energy, and any height above the hull, would then be slightly too high."]}, "run_times": {"this_property": ["Our DFT code, r²SCAN single point with Bader charges (16 atoms, 200 k-points): 78 s on 4 vCPUs (AMD EPYC)."]}}